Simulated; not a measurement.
{"formula": "Ca2PN3", "space_group": "Cmce", "property": "quasiparticle band gap", "method": {"name": "G₀W₀ from r²SCAN, without phonons or spin–orbit coupling", "program": "dft", "known_error": "In our tests on 44 semiconductors without heavy atoms, none an oxide, G₀W₀ from r²SCAN missed the measured band gap by 0.15 eV on average, and was more often too wide."}, "notes": ["Excitons absorb light below this gap: by some tens of meV in a covalent semiconductor, by up to several tenths of an eV in an oxide, and by 1 to 4 eV where molecular ions or separate groups, such as NO₂⁻ or VO₄³⁻, hold them.", "The DFT code gives the quasiparticle levels, and our own scripts extrapolate them in plane waves and k-points and interpolate them onto a denser mesh of k-points.", "Coordinates of k are in the reciprocal axes of the conventional cell."], "caution": "Some of these results are doubtful; see the notes after them.", "structure": {"cell": {"a": 5.188, "b": 10.301, "c": 11.251}, "sites": [["Ca", "8f", 0, 0.0524, 0.1424], ["Ca", "8f", 0, 0.1377, 0.5741], ["P", "8f", 0, 0.2445, 0.3349], ["N", "8e", 0.25, 0.2887, 0.25], ["N", "8f", 0, 0.0888, 0.3597], ["N", "8f", 0, 0.1603, 0.9496]], "relaxed_in": "r²SCAN", "starting_structure": "a calculated one from the Materials Project"}, "values": {"band_gap_eV": 4.59, "gap_type": "indirect, but nearly direct", "valence_top_at": "Γ", "conduction_bottom_at": "zone-boundary point k = (0, 1, 0)", "least_direct_gap_eV": 4.63, "least_direct_gap_at": "zone-boundary point k = (0, 1, 0)", "numerical_error_eV": 0.07, "quasiparticle_weight_at_valence_top": 0.78, "quasiparticle_weight_at_conduction_bottom": 0.82, "gap_between_the_same_states_in_r²SCAN_eV": 3.09, "gap_between_the_same_states_with_bare_exchange_eV": 11.4}, "ground_state": {"method": "r²SCAN", "program": "dft", "energy_above_hull_meV_per_atom": 0, "band_gap_eV": 3.09, "magnetic_order": "none"}, "notes_on_the_results": {"notes": ["Other k-points, in another valley or along a flat band, lie so near an edge in energy that whether the gap is direct is too close to tell. Taken at face value, the valence band is about as high at a point near k = (0, 0.44, 0) as at Γ.", "On 24 k-points, with the screening and the empty bands cut off at 100 eV, G₀W₀'s gap is an unconverged 4.28 eV. Extrapolating the mesh, from 12 and 24 points, changes that by 0.00 eV. Extrapolating the basis, by runs with harder PAW files and cutoffs of up to 260 eV on a coarser mesh, and by a remainder that is fitted to higher cutoffs in small cells, changes it by +0.31 eV. The numerical error is about ±0.07 eV, mostly from the basis."]}, "run_times": {"this_property": ["G₀W₀@r²SCAN quasiparticle energies with their ground state, 3 runs (24 atoms): from 21 s (4 k-points, 763 bands, 100 eV screening cutoff) to 45 s (12 k-points, 763 bands, 100 eV screening cutoff) on 4 vCPUs (AMD EPYC), summing to 1.8 min.", "G₀W₀@r²SCAN quasiparticle energies with their ground state, 2 runs (24 atoms): 27 s (4 k-points, 1,527 bands, 165 eV screening cutoff) and 34 s (24 k-points, 763 bands, 100 eV screening cutoff) on 16 vCPUs (AMD EPYC).", "G₀W₀@r²SCAN quasiparticle energies with their ground state (24 atoms, 4 k-points, 2,942 bands, 260 eV screening cutoff): 48 s on 60 vCPUs (Intel Xeon).", "r²SCAN single point with band energies (24 atoms, 30 k-points, bands at 8 k-points): 20 s on 4 vCPUs (AMD EPYC).", "Together these used 73 vCPU-minutes."]}}